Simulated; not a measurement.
{"series": "The residual resistivity of Zr3Al (L12) as it loses its order", "what_changes": "the long-range chemical order, and lastly the lattice", "about": "These values are gathered from the members' own records, and the series may have further members that aren't given here. A pair of members is compared in the methods that have both. The methods disagree on it if two put it in opposite orders, each by more than any stated margin, and it's otherwise too close to tell if one is within that margin. Signs are counted likewise. A percentage is null where the mean size is within the margin. Agreement between methods doesn't show that they're right.", "quantities": [{"quantity": "the residual resistivity, in µΩ·cm", "methods_and_checks": [{"for": ["an order of 0.74", "an order of 0.00"], "about": "The Kubo–Greenwood formula on plane-wave DFT in VASP, with our own extrapolation from an added scattering rate η to none, in three random supercells of about 200 sites, with their atoms at rest after relaxations by a learned potential and then PBEsol. The cells' scatter leaves a value unsure by several per cent or more, in all the methods alike, so close members' order is unsure. We didn't calculate whether a crystal would hold so much disorder. We compared about 680 of our results with about 3 defects for each 100 sites, in PBEsol, with the dilute limit by another method and program, which they needn't match exactly. In hosts with ample carriers, about 530 defects with no spin gave a median of 0.99 times that limit, with four fifths between 0.78 and 1.22 times, and all between 0.3 and 2.5. Another 70 weak scatterers, whose limit is under 5 µΩ·cm, gave 0.8 to 2.3 times, and 34 that were run with spin 0.2 to 1.9. In semimetals and other hosts with few carriers, 46 gave 0.1 to 3.3 times. That leaves out the cases that we call unresolved and ten whose guests lay in another place, and no larger amount was compared. The functionals share these errors, so their spread is no bound on them. This method narrowly passed its lab check on crystals. r²SCAN (or PBEsol, for three with moments) was off by a factor of 1.32 on average, where our limit for passing is 1.35, against the measured residual resistivities of 21 crystals with 2 to 26% of vacancies or solutes. It gave 0.6 to 1.3 times the measured value, but 3.5 times for one nitride whose perfect crystal is unstable. It put in the right order all ten pairs that differ only in amount, and whose measured values differ by over 20%. None had interstitials or exchanged atoms, and none was of NiAl, TiN, Ru, Mo, Rh or Ir."}, {"for": ["amorphous"], "about": "The Kubo–Greenwood formula on plane-wave DFT in VASP, with our own extrapolation from an added scattering rate η to none, in three glasses of about 140 atoms that a learned potential quenched, with their atoms at rest after relaxations by a learned potential and then PBEsol. The cells' scatter leaves a value unsure by several per cent or more, in all the methods alike, so close members' order is unsure. We haven't tested the size of the glass's cell, or the speed of its quench. This method missed its lab check on glasses. r²SCAN (or PBEsol, for one with moments) was off by a factor of 1.5 on average, where our limit for passing is 1.35, against the measured resistivities of 14 amorphous alloys of transition metals with Si, Al or N. It was too low for 12 of them, and sevenfold too low for the richest in Si. It also put two of Ti with Si in the wrong order, among three pairs that differ only in composition. All were of two elements, only one had N, and none had Cu, Ru, Rh, Ir, B, C, O or two transition metals."}], "members": [{"member": "an order of 0.74", "note": "The perfect crystal should give zero, but gives 11 µΩ·cm in PBEsol and 10 µΩ·cm in LDA, as the fit can take low transitions between a crystal's own bands for scattering. But these cells' spectrum in PBEsol is flat on average up to 0.3 eV, and each method's value is within 10% of what its lowest 0.05 eV gives with no fit, so the fit probably doesn't err so here.", "r²SCAN": 122.0, "PBEsol": 115.0, "LDA": 113.0}, {"member": "an order of 0.00", "note": "A cell changed its shape by 6%, which a film's surroundings might not allow.", "r²SCAN": 123.0, "PBEsol": 113.0, "LDA": 111.0}, {"member": "amorphous", "r²SCAN": 161.0, "PBEsol": 146.0, "LDA": 143.0}], "agreement": {"margin": 2.0, "all methods": {"on_each_member's_sign": {"agree": 3, "disagree": 0}, "on_each_pair's_order": {"agree": 2, "disagree": 0, "too_close_to_tell": 1}}, "PBEsol against r²SCAN": {"on_each_member's_sign": {"agree": 3, "disagree": 0}, "on_each_pair's_order": {"agree": 2, "disagree": 0, "too_close_to_tell": 1}, "mean_difference": -10.7, "mean_absolute_difference_as_percent_of_the_mean_size": 7.9, "mean_absolute_difference_in_changes_between_members_as_percent_of_their_mean_size": 20.5}, "LDA against r²SCAN": {"on_each_member's_sign": {"agree": 3, "disagree": 0}, "on_each_pair's_order": {"agree": 2, "disagree": 0, "too_close_to_tell": 1}, "mean_difference": -13.0, "mean_absolute_difference_as_percent_of_the_mean_size": 9.6, "mean_absolute_difference_in_changes_between_members_as_percent_of_their_mean_size": 23.1}}}]}